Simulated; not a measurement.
{"formula": "MgPd2Te", "space_group": "P4/mmm", "property": "Bader charges", "method": {"name": "r²SCAN, with Bader's analysis of the density", "program": "our DFT code", "known_error": "In our tests on over 100 crystals, our DFT code's and VASP's mean charges of an element differed by 0.01 e in the median, and by about 0.3 e at most, in perchlorates, where our DFT code's match a calculation with all the electrons."}, "notes": ["A Bader charge is not an oxidation state: in a salt it's usually smaller, and in an alloy it also counts how the atoms share the space.", "Our own script averages the atoms' charges, and gives any maximum of the density on a bond between two like atoms of a non-metal or metalloid to those atoms.", "Electrons between the atoms, as in an electride, count as an atom's unless the density has a maximum there.", "The values leave out spin–orbit coupling."], "structure": {"cell": {"a": 4.278, "c": 3.852}, "sites": [["Mg", "1a", 0, 0, 0], ["Pd", "2e", 0, 0.5, 0.5], ["Te", "1c", 0.5, 0.5, 0]], "relaxed_in": "r²SCAN", "starting_structure": "a calculated one from the Alexandria database"}, "values": {"mean_charges_e": {"Mg": 1.63, "Pd": -0.63, "Te": -0.37}, "mean_basin_volumes_Å3": {"Mg": 5.8, "Pd": 20.3, "Te": 24.1}}, "ground_state": {"method": "r²SCAN", "program": "our DFT code", "energy_above_hull_meV_per_atom": 148, "magnetic_order": "none"}, "run_times": {"this_property": ["Our DFT code, r²SCAN single point with Bader charges (4 atoms, 2,904 k-points): 25 s on 4 vCPUs (Intel Xeon)."]}}